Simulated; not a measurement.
{"formula": "Ra2PbThO6", "space_group": "R-3", "property": "refractive index and optical absorption", "method": {"name": "r²SCAN by independent particles, moved to HSE06's gap, without excitons, local fields, phonons or spin–orbit coupling", "program": "dft", "known_error": "In our tests on 54 crystals with direct gaps over 1.2 eV, it missed the refractive index measured below the gap by 3% on average, while Abbe numbers were about a quarter too high, and absorption near the edge was often only half the measured."}, "notes": ["If p, d or f levels of Pb form a band edge, spin–orbit coupling mixes them, which can brighten a weak or forbidden transition, though not one that parity forbids.", "The onsets share the error of HSE06's gap. In our tests on 56 compounds of Tl, Pb or Bi, HSE06 without spin–orbit coupling missed the measured gap by 0.5 eV on average, and was usually too wide.", "Coordinates of k are in the reciprocal axes of the conventional cell.", "The remaining notes are on the crystal's structure and ground state.", "Nearly all the compounds of Ra from which the hull is built are copies of like elements' compounds, so a missing competing phase is likelier than usual.", "The gap in r²SCAN is typically 20 to 30% too narrow, by our tests.", "With spin–orbit coupling a gap in r²SCAN is usually too narrow, so it needn't be nearer the real one than the gap without."], "values": {"refractive_index_at_long_wavelengths": 2.06, "electronic_permittivity": 4.25, "refractive_index_at_589_nm": 2.12, "refractive_index_at_589_nm_by_polarisation": {"across c": 2.12, "along c": 2.11}, "birefringence_at_long_wavelengths": 0.012, "birefringence_at_589_nm": 0.012, "abbe_number": 26, "onset_of_direct_absorption_at_1_per_μm_eV": 4.3, "onset_above_band_gap_eV": 0.64, "onset_of_direct_absorption_at_10_per_μm_eV": 4.41, "direct_absorption_at_589_nm_per_μm": 0, "efficiency_of_an_ideal_solar_cell_0.5_μm_thick_by_direct_absorption_percent": 0.0}, "structure": {"cell": {"a": 6.302, "c": 15.339}, "sites": [["Ra", "6c", 0, 0, 0.2494], ["Pb", "3a", 0, 0, 0], ["Th", "3b", 0, 0, 0.5], ["O", "18f", 0.008, 0.4641, 0.7485]], "relaxed_in": "r²SCAN", "starting_structure": "a guess, made by putting other elements into another crystal's structure, with its cell estimated from like compounds, by learned potentials and a fit to DFT's volumes"}, "ground_state": {"method": "r²SCAN", "program": "dft", "energy_above_hull_meV_per_atom": 8, "magnetic_order": "none"}, "notes_on_the_results": {"notes": ["Every transition is moved up by 1.01 eV, which makes the least direct gap 4.26 eV, as in HSE06. The band gap in HSE06 is 3.66 eV, and without phonons nothing is absorbed between the two.", "The transition across r²SCAN's least direct gap, at the zone-boundary point k = (0, 0.5, 1), is forbidden or nearly so: its Kane energy 2|p|²/m is under 0.01 eV. The first transition at that point whose mean Kane energy is 1 eV or more lies 0.17 eV higher.", "The polarisations' onsets lie close together: their spread, from where one reaches 1 per μm to where all do, is 0.01 eV.", "Up to 11 eV, the mean ε₂, smoothed by 0.1 eV, has peaks of 4.1 at 4.6 eV, 2.0 at 6.5 eV and 8.1 at 8.7 eV.", "Spin–orbit coupling, which is left out, narrows the band gap by 0.31 eV, but hardly changes the least direct one."]}, "run_times": {"this_property": ["HSE06 single point with band energies (10 atoms, 4×4×4 k-mesh, bands at 3 k-points): 21 s on 16 vCPUs (Intel Xeon).", "r²SCAN single point with independent-particle optics, 2 runs (10 atoms, 98 k-points): 20 s (1 k-point for the optics, 40 empty bands) and 7.3 min (58 empty bands, k·p interpolation between the k-points) on 4 vCPUs (Intel Xeon).", "Together these used 36 vCPU-minutes."]}}